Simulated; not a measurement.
{"formula": "AgMgRuF6", "space_group": "P-31c", "property": "magnetic ordering temperature, exchange couplings and magnons", "method": {"name": "r²SCAN fit to collinear orders' energies, with a classical Monte Carlo", "program": "The DFT code and UppASD 6.0.2", "known_error": "On insulators in our tests, it came within a quarter of the measured ordering temperature for 8 of 17, and was mostly too high."}, "notes": ["These values belong to the calculated collinear order, which may well not be the real one, and another order would have others.", "The couplings are from the energies of collinear orders, with the relaxed crystal held. 10 runs were made, in cells of up to 36 atoms. The k-meshes have 40 to 75 points.", "The model leaves out anisotropy, which can hold a collinear order against a small gain.", "The Curie–Weiss temperature is much rougher than an ordering temperature, and can have the wrong sign where couplings compete.", "A coupling's neighbours are the number of such pairs that an atom of its first site has, on average.", "With the same couplings, quantum spins S would have mean-field and Curie–Weiss temperatures (S + 1)/S times as large as these classical ones.", "The remaining notes are on the crystal's structure and ground state.", "r²SCAN can choose the wrong magnetic order, or give one to a crystal that really has none."], "caution": "Some of these results are doubtful; see the notes after them.", "values": {"curie_temperature_K": null, "mean_field_temperature_K": null, "curie_weiss_temperature_K": -0.75, "model_keeps_the_order": false, "magnon_bandwidth_meV": null, "mean_spins_with_what_they_induce_μB": {"Ru": 1.0}, "chief_couplings": [{"pair": "Ru–Ru", "distance_Å": 5.3, "neighbours": 6, "J_meV": -0.04}, {"pair": "Ru–Ru", "distance_Å": 6.02, "neighbours": 6, "J_meV": 0.01}, {"pair": "Ru–Ru", "distance_Å": 8.02, "neighbours": 6, "J_meV": 0.0}]}, "structure": {"cell": {"a": 5.303, "c": 10.367}, "sites": [["Ag", "2b", 0, 0, 0], ["Mg", "2c", "1/3", "2/3", 0.25], ["Ru", "2d", "2/3", "1/3", 0.25], ["F", "12i", 0.0013, 0.3579, 0.1488]], "relaxed_in": "r²SCAN", "starting_structure": "a calculated one from the Alexandria database"}, "ground_state": {"method": "r²SCAN", "program": "dft", "energy_above_hull_meV_per_atom": 64, "magnetic_order": "ferromagnetic", "kind_of_order_is_decided_in_this_method": false}, "notes_on_the_results": {"notes": ["They are fitted to E = −Σ J e·e over pairs of unit vectors, so a positive J favours parallel spins. There are 3 couplings, out to 8.0 Å, which take in those of longer bonds. The fit misses the energies by 0.00 meV per spin, where those energies span 0.17 meV per spin. One of the orders lies 0.15 meV per spin below the calculated order.", "All of one atom's couplings add up to: Ru −0.20 meV.", "Cooled in UppASD, the model ends in a spiral with a period of about 8.6 Å, 0.15 meV per spin below this order. In that state the Ru–Ru pairs at 5.30 Å that are parallel in this order have a mean cosine of −0.47, and the Ru–Ru pairs at 6.02 Å that are parallel in this order have a mean cosine of +0.14.", "In a classical Monte Carlo (UppASD) the cooled state orders at 0.15 K, against 0.43 K in mean field. Since that state isn't the collinear order that was calculated, neither of its temperatures is given as a value.", "The remaining notes are on the crystal's structure and ground state.", "The magnetic order is undecided, since the lowest states are too close to rank with confidence.", "The gap depends on the order: in r²SCAN and on the same k-points, another state, with opposed spins and no net moment, has a gap that is 0.07 eV wider.", "Without a U, the gap in r²SCAN of a compound with moments on an open d shell can be several times too narrow.", "The ground state leaves out spin–orbit coupling, which is strong on Ru, and can change or remove the moments, and with them the order and any gap."]}, "run_times": {"this_property": ["r²SCAN single point, 2 runs (18 atoms, 75 k-points, spin-polarised): 14 to 27 s each on 4 vCPUs (AMD EPYC).", "r²SCAN single point, 8 runs (36 atoms, spin-polarised): from 12 s (48 k-points) to 48 s (54 k-points) on 16 vCPUs (AMD EPYC), summing to 3.5 min.", "UppASD, classical Heisenberg Monte Carlo temperature scan with the model's ground state (2 spins and 18 couplings per cell, supercells of some thousands of spins): 23 s on 16 vCPUs (Intel Xeon).", "Together these used 66 vCPU-minutes."]}}